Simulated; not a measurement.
{"formula": "BaAgF4", "space_group": "I4/mcm", "property": "lattice thermal conductivity", "of": {"temperature_K": 600}, "method": {"name": "the phonons' Boltzmann equation with three-phonon, four-phonon and isotope scattering but none by spins, and wave-like tunnelling between branches, on forces from r²SCAN", "program": "The DFT code, phono3py 4.13 and FourPhonon 1.3, with our own scripts for the force constants", "known_error": "In our tests near 300 K, some in PBEsol, crystals that were too anharmonic for this method or had imaginary modes came out at 0.3 to 4 times the measured value."}, "notes": ["The crystal is taken as perfectly ordered, and any mixing of its elements on one kind of site, as in a solid solution, would usually lower the conductivity, and greatly if their masses differ widely.", "The forces are those of the antiferromagnetic state that was calculated, at 0 K. Heat that the spins carry is left out, and so is their scattering of phonons. That scattering would lower the lattice's part, above all where the spins are disordered. In our test at 300 K, MnF₂, MnO and MnTe, and NiO and Fe₂O₃ with a U, came out at 0.7 to 1.4 times their measured conductivities, but Cr₂O₃ at 3.4 times.", "Wavevectors q are in the reciprocal axes of the conventional cell.", "The remaining notes are on the crystal's structure and ground state.", "r²SCAN can choose the wrong magnetic order, or give one to a crystal that really has none."], "caution": "Some of these results are doubtful; see the notes after them.", "values": {"conductivity_W_per_m_K": null}, "structure": {"cell": {"a": 6.078, "c": 11.474}, "sites": [["Ag", "4d", 0, 0.5, 0], ["Ba", "4a", 0, 0, 0.25], ["F", "16l", 0.1766, 0.6766, 0.125]], "relaxed_in": "r²SCAN", "starting_structure": "a calculated one, made by putting other elements into a structure from the Materials Project or the Crystallography Open Database and relaxing it with the learned potential PET-OMat"}, "ground_state": {"method": "r²SCAN", "program": "dft", "energy_above_hull_meV_per_atom": 0, "magnetic_order": "antiferromagnetic"}, "notes_on_the_results": {"notes": ["The conductivity isn't settled, since in displacements as large as thermal motion's at 600 K the cubic forces are 36.1% of the harmonic ones, and we trust force constants of the lattice at rest only up to 30%. The fitted force constants give no imaginary phonon.", "Its phonons' widths are on average 22.0% of their frequencies, counting none as over 100%, where we trust this perturbation theory only up to 8%. Without four-phonon scattering, whose calculated rates are unsure once they are so high, the mean width would be 9.7%. The solution itself came to 0.75 W/(m K), as a mean over directions. That and the figures below may be far off, and count as no values. In our tests, crystals that were too anharmonic mostly came out at 0.4 to 0.9 times their measured conductivities, but CuI at 4 times. The force constants were fitted to the forces in 40 randomly displaced supercells, with Born charges found by perturbation theory with PBEsol+U, on the crystal as relaxed in that, with a U of 5 eV on Ag.", "By direction, the solution came to 0.70 W/(m K) in the plane of a and b, and 0.83 along c.", "The heat capacity is 2.29 MJ/(m³ K). In displacements as large as classical thermal motion's, the cubic forces are 36% of the harmonic ones. The strongest bonds set that figure, which says little of a loosely held atom. Over all the modes, most of which carry little heat, the phonons' widths are on average 22.0% of their frequencies, and would be 9.7% without four-phonon scattering. Four-phonon collisions make 43% of the scattering of those that carry the heat.", "Half of the heat is carried by phonons below 32 cm⁻¹, and nine tenths below 180, in a spectrum that reaches 474 and whose widest gap runs from 361 to 393. Half is carried by free paths of over 4.9 nm, in modes that hold 0.63% of the heat capacity. Half is carried by phonons that are faster than 1.8 km/s, and half by those that live longer than 3.0 ps. These medians follow whichever modes still carry the heat, so more scattering can raise them.", "By frequency, in steps of 50 cm⁻¹ from zero, the shares of the heat are 63, 17, 7, 4, 3 and 2%, with 3% above 300. By branch, counted from the lowest at each wavevector, the first 6 carry 31, 26, 8, 0, 1 and 2%, and the other 30 together 33%.", "These are the 8 modes with the largest shares of the heat on this mesh of 810 wavevectors, each with its number of equivalent wavevectors, its frequency, speed and lifetime, and their joint share: branch 1 at q = (1/9, 0, 0), ×4, 12 cm⁻¹, 1.9 km/s, 34 ps, 5.8%; branch 1 at q = (1/9, 0, 1/5), ×8, 15 cm⁻¹, 1.8 km/s, 20 ps, 5.1%; branch 2 at q = (1/9, 0, 0), ×4, 13 cm⁻¹, 2.1 km/s, 16 ps, 3.3%; branch 2 at q = (1/9, 0, 1/5), ×8, 17 cm⁻¹, 2.1 km/s, 8.9 ps, 3.1%; branch 3 at q = (1/9, 0, 0), ×4, 22 cm⁻¹, 3.6 km/s, 4.5 ps, 2.7%; branch 1 at q = (2/9, 1/9, 1/5), ×16, 26 cm⁻¹, 1.8 km/s, 5.5 ps, 2.2%; branch 2 at q = (1/9, 1/9, 1/5), ×8, 20 cm⁻¹, 1.8 km/s, 9.0 ps, 2.0%; branch 3 at q = (0, 0, 1/5), ×2, 25 cm⁻¹, 4.3 km/s, 4.9 ps, 2.0%. The modes nearest Γ also stand for the longer waves that the mesh misses, so their shares, and those of the lowest frequencies, depend on the mesh. The four-phonon rates are sampled at random, so the lifetime and share of a mode that is scattered mostly that way can be far off.", "It would be 71% higher without four-phonon scattering, the same with one isotope of each element, and the same by relaxation times. Tunnelling between modes gives 49% of it, or 0.36 W/(m K), which is left out of the shares of the heat above. Our own correction for the longest sound waves, which phono3py's mesh samples poorly, gives 7% of the conductivity. In grains of 100 nm, whose walls scatter every phonon, it is 0.70 W/(m K), or 93% as much. That includes 0.36 W/(m K) of tunnelling, which was calculated again with the walls' scattering added to the modes' widths. Of the heat in those grains, tunnelling aside, half is carried below 36 cm⁻¹ and nine tenths below 197, and the lowest three branches carry 60%. With tunnelling, the conductivity within such a grain is 0.65 W/(m K) along a, 0.65 along b and 0.79 along c. Tunnelling isn't calculated again for the mean values without four-phonon scattering and with one isotope of each element, but is held at 0.36 W/(m K).", "By the fitted force constants, the lowest optical mode at Γ is 46 cm⁻¹, with 91% of its kinetic energy on F; and the lowest mode of the waves that double the cell, at q = (1/2, 1/2, 0), is 30 cm⁻¹, with 70% of its kinetic energy on F and 30% on Ba. Under 40 cm⁻¹ the fit can be off by tens of cm⁻¹, and can hide a weak instability. A mode can be low because its atoms are heavy, so these shares needn't show which atom is held most loosely.", "At 600 K its phonons are strongly damped. Heat then also shifts their frequencies, which is left out, and can change the value by a third or more.", "A separate calculation of its harmonic spectrum, by frozen waves, found no imaginary mode at its own wavevectors.", "The remaining notes are on the crystal's structure and ground state.", "Without a U, the gap in r²SCAN of a compound with moments on an open d shell can be several times too narrow."]}, "run_times": {"this_property": ["Drawing of randomly displaced supercells: 2 s on 4 vCPUs (AMD EPYC).", "r²SCAN single point, 44 runs (spin-polarised): from 23 s (72 atoms, 2×2×2 k-mesh) to 1.7 min (120 atoms, 2×2×2 k-mesh) on 16 vCPUs (AMD EPYC), summing to 35 min.", "PBEsol+U single point, 5 runs (24 atoms, spin-polarised): from 16 s (18 k-points, light settings) to 38 s (100 k-points) on 4 vCPUs (AMD EPYC), summing to 2.0 min.", "PBEsol+U search for the lowest filling of the orbitals, 2 runs (24 atoms, 8 k-points, spin-polarised, light settings): 14 to 21 s each on 4 vCPUs (AMD EPYC).", "PBEsol+U relaxation (24 atoms, 32 k-points, spin-polarised, 5 steps): 15 s on 16 vCPUs (AMD EPYC).", "PBEsol+U single point with band energies, 2 runs (24 atoms, 100 k-points, spin-polarised): 17 s (bands at 25 k-points) and 19 s (bands at 28 k-points) on 16 vCPUs (AMD EPYC).", "PBEsol+U DFPT permittivity and Born charges with their ground state (24 atoms, 75 k-points, further k-points of its own for the field's response, spin-polarised): 44 s on 16 vCPUs (AMD EPYC).", "phono3py and FourPhonon, phonon Boltzmann transport with three-phonon scattering and randomly sampled four-phonon processes, after a fit of force constants to given forces (12 atoms, 810 three-phonon q-points): 3.3 min on 16 vCPUs (Intel Xeon).", "Together these used 11 vCPU-hours."]}}